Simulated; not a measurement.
{"formula": "Cr3Se3S", "space_group": "Cm", "property": "relaxed structure and formation energy", "method": {"name": "r²SCAN", "program": "dft", "known_error": "On magnetic metals in our tests, it missed measured formation enthalpies by 0.08 eV per atom and volumes by 2% on average. Its competing phases and elements may have used any of our builds. Put on one zero, their energies agreed within 0.13 meV per atom in nine of ten, but about one magnetic run in fifty ended in another state."}, "notes": ["A learned potential took the relaxation's first steps, and DFT finished it. No distortion of lower symmetry was looked for, except any that an order of spins or orbitals brings, so the crystal may be unstable against one.", "The hull is built from a list of measured and predicted phases of these elements, in the same method. Most of those were relaxed by a learned potential and then loosely by DFT, which in a few left the potential's cell as it was.", "In our tests the cohesive energies of 22 transition metals missed by 0.4 eV per atom on average, and a compound carries its elements' errors in proportion.", "The states at the Fermi level are averaged over about 0.1 eV.", "A label such as Cr1 counts that element's sites, in the structure's order.", "Our list of phases has no other structure of this formula, so none was compared.", "Without a U, r²SCAN can turn an insulating sulfide or selenide with moments into a metal, as r²SCAN did GaV₄S₈ in our tests, though most such metals had no gap in HSE06 either.", "r²SCAN can give a metal moments that are too large, or that the real one lacks, and can choose the wrong order.", "r²SCAN's large moments on Cr made several metals' volumes over 5% too large in our tests."], "values": {"formation_energy_eV_per_atom": -0.872, "energy_above_hull_meV_per_atom": 3, "cohesive_energy_eV_per_atom": 3.87, "band_gap_eV": 0.0, "states_at_fermi_level_per_eV_per_atom": 0.26, "unenhanced_sommerfeld_coefficient_mJ_per_K2_per_mol_of_atoms": 0.6, "density_g_per_cm3": 5.19, "volume_Å3_per_atom": 19.41, "magnetic_order": "ferromagnetic", "kind_of_order_is_decided_in_this_method": true, "net_moment_μB_per_formula_unit": 10.0, "dimensions_of_bonding": 3, "is_polar": true, "nearest_neighbours_Å": {"Cr–S": 2.4, "Cr–Se": 2.49}, "neighbours": {"Cr1": "1 S at 2.40 Å, 5 Se (2 at 2.49, 1 at 2.58 and 2 at 2.63 Å) and 1 Cr at 3.07 Å [CrSSe₅ octahedron, angles 84 to 95°]", "Cr2": "1 S at 2.47 Å, 5 Se (1 at 2.59, 2 at 2.60 and 2 at 2.62 Å) and 2 Cr at 3.07 and 3.15 Å [CrSSe₅ octahedron, angles 87 to 97°]", "Cr3": "2 S at 2.41 Å and 4 Se (1 at 2.55, 1 at 2.62 and 2 at 2.65 Å) [CrS₂Se₄ octahedron, angles 83 to 98°]", "Se1": "4 Cr (2 at 2.49, 1 at 2.55 and 1 at 2.59 Å)", "Se2 and Se3": "5 Cr at 2.58 to 2.65 Å", "S": "4 Cr (1 at 2.40, 2 at 2.41 and 1 at 2.47 Å)"}, "lowest_mixture_of_other_formulas": [{"formula": "Cr3Se4", "space_group": "C2/m", "share_of_atoms": 0.75, "formation_energy_eV_per_atom": -0.826, "structure_is_from": "the Materials Project"}, {"formula": "Cr3S4", "space_group": "C2/m", "share_of_atoms": 0.25, "formation_energy_eV_per_atom": -1.019, "structure_is_from": "the Materials Project"}], "energy_above_that_mixture_meV_per_atom": 3}, "structure": {"cell": {"a": 13.402, "b": 3.64, "c": 6.325, "beta": 118.24}, "sites": [["Cr", "2a", 0, 0, 0], ["Cr", "2a", 0.2598, 0, 0.2529], ["Cr", "2a", 0.5256, 0, 0.4799], ["Se", "2a", 0.3819, 0, 0.0349], ["Se", "2a", 0.629, 0, 0.9499], ["Se", "2a", 0.8968, 0, 0.5365], ["S", "2a", 0.1278, 0, 0.4224]], "relaxed_in": "r²SCAN", "before_relaxation": {"source": "a guess, made by putting other elements into another crystal's structure, and relaxing or resizing it with learned potentials", "space_group": "Cm", "cell": {"a": 13.34, "b": 3.642, "c": 6.338, "beta": 118.2}, "sites": [["Cr", "2a", 0, 0, 0], ["Cr", "2a", 0.2601, 0, 0.2536], ["Cr", "2a", 0.5262, 0, 0.4818], ["Se", "2a", 0.3825, 0, 0.0379], ["Se", "2a", 0.629, 0, 0.9499], ["Se", "2a", 0.8964, 0, 0.538], ["S", "2a", 0.1279, 0, 0.4218]]}}, "notes_on_the_results": {"notes": ["Through its 5 Se and 1 S, Cr1 shares a face with 1 Cr, edges with 6 Cr, and corners with 6 Cr (Cr–Se–Cr 127 to 130°). Through its 5 Se and 1 S, Cr2 shares faces with 2 Cr, edges with 2 Cr, and corners with 12 Cr (Cr–S/Se–Cr 127 to 133°). Through its 4 Se and 2 S, Cr3 shares a face with 1 Cr, edges with 6 Cr, and corners with 6 Cr (Cr–S/Se–Cr 130 to 133°).", "The formation energy is relative to antiferromagnetic bcc Cr, trigonal Se and orthorhombic S₈.", "The relaxed crystal is itself among the listed phases, one built by analogy with a form of MnCr₂Se₃S.", "It has no gap, as the valence and conduction bands overlap, by at least 0.55 eV."]}, "run_times": {"relaxation_and_ground_state": ["The learned potential PET-OMat, first guess at the structure, which DFT may not use (7 atoms): 12 s on 4 vCPUs (AMD EPYC).", "r²SCAN single point (7 atoms, 64 k-points, spin-polarised): 14 s on 4 vCPUs (AMD EPYC).", "r²SCAN single point, 34 runs (spin-polarised): from 11 s (7 atoms, 384 k-points, light settings) to 38 s (14 atoms, 384 k-points) on 16 vCPUs (AMD EPYC), summing to 12 min.", "r²SCAN relaxation, 5 runs (spin-polarised): from 25 s (7 atoms, 288 k-points, 6 steps) to 87 s (14 atoms, 180 k-points, 8 steps) on 16 vCPUs (AMD EPYC), summing to 3.5 min.", "r²SCAN single point with band energies, 4 runs (7 atoms, 768 k-points, spin-polarised): from 25 s (bands at 15 k-points) to 43 s (bands at 414 k-points) on 16 vCPUs (AMD EPYC), summing to 2.2 min.", "Together these used 4.7 vCPU-hours."]}}